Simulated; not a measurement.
{"formula": "AgInGeTe4", "space_group": "I-4", "property": "point defect", "of": {"defect": "Cr on In's site"}, "method": {"name": "HSE06 supercell at one k-point, with the atoms held where r²SCAN+rVV10 left them after a search in PBEsol, and corrected for its size", "program": "VASP 6.6.1, with our DFT code for the band gap and the permittivities, and pydefect 0.10.1 for the correction", "known_error": "Twelve levels of V to Ni in five semiconductors, none an oxide or halide, lay 0.2 eV too near the valence band on average and up to 0.75."}, "notes": ["Charges from +3 to −3 were calculated, in a supercell of 56 atoms whose images lie 12.3 Å apart. There, at one mean-value k-point, away from Γ, VASP relaxed 39 defect structures with PBEsol, and then, with r²SCAN+rVV10, the best at each charge that the defect held. A relaxation stops, often at its first step in the second functional, once it is predicted to gain under 4 meV more in the first or 8 meV in the second, and that gain is counted. One that runs out of steps may have up to 50 meV left. The size correction (after Kumagai and Oba) uses a static permittivity of 13.3 to 14.3 by axis.", "Where Cr has a partly filled d or f shell, its levels are less sure, since its structures and spins come from semilocal functionals, and a hybrid too can misplace such a shell.", "Only the nearest neighbours are listed, so longer bonds may be left out.", "The remaining notes are on the crystal's structure and ground state.", "r²SCAN+rVV10 puts Cu's and Ag's filled d levels too high, so such a compound's gap is typically 0.6 to 1.1 eV too narrow, and can close.", "With spin–orbit coupling a gap in r²SCAN+rVV10 is usually too narrow, so it needn't be nearer the real one than the gap without."], "structure": {"cell": {"a": 6.145, "c": 11.901}, "sites": [["Ag", "2a", 0, 0, 0], ["In", "2c", 0, 0.5, 0.25], ["Ge", "2b", 0, 0, 0.5], ["Te", "8g", 0.2054, 0.2677, 0.6329]], "relaxed_in": "r²SCAN+rVV10", "starting_structure": "a guess, made by putting other elements into another crystal's structure, and relaxing or resizing it with learned potentials"}, "values": {"host_band_gap_eV": 1.35, "stable_charges": [0, -1], "transition_levels": [{"charges": "0/-1", "above_valence_band_eV": 0.43, "below_conduction_band_eV": 0.92}]}, "ground_state": {"method": "r²SCAN+rVV10", "program": "our DFT code", "energy_above_hull_meV_per_atom": 0, "magnetic_order": "none"}, "notes_on_the_results": {"notes": ["VASP then ran HSE06 on six of the defect's structures and on the perfect cell, with the atoms held. Those are the states that were stable in r²SCAN or might become so, with any other spin that lay lowest in PBEsol but that neither of the two could hold, and the hybrid hasn't tested any other charge. The valence-band top is the perfect cell's highest level, moved by r²SCAN's step from its k-point to the true top, and the gap of 1.3 eV is HSE06's by our DFT code. These values leave out spin–orbit coupling, which narrows the ground state's gap by 0.24 eV.", "As the Fermi level rises through the gap, the defect's charge goes from 0 to −1. (0/−1) lies 0.43 eV above the valence-band top and 0.92 eV below the conduction-band bottom. No positive state was found to be stable in the gap (though the crossing (+1/0) lies only 0.10 eV inside the valence band).", "Counting from the valence-band top, the study from r²SCAN+rVV10's energies, in the same gap, has (+1/0) at 0.18 eV; (0/−1) at 0.70 eV; (−1/−2) at 1.27 eV.", "At a charge of 0, with three unpaired electrons and 82% of the atoms' spin on one Cr, it has 4 Te at 2.64 to 2.67 Å, where In had 4 Te at 2.82 Å. At a charge of −1, with four unpaired electrons and 92% of the atoms' spin on one Cr, it has 4 Te at 2.68 to 2.73 Å, where In had 4 Te at 2.82 Å.", "In HSE06 some of the charge is in a band at a charge of +3 and +2, so those are left out."]}, "run_times": {"this_property": ["Our DFT code, r²SCAN single point, 2 runs (7 atoms): 10 s (4×4×4 k-mesh) and 28 s (200 k-points) on 4 vCPUs (AMD EPYC).", "Our DFT code, r²SCAN single point with band energies, 2 runs (7 atoms, 5×5×5 k-mesh): 14 s (bands at 6 k-points) and 27 s (bands at 87 k-points) on 4 vCPUs (AMD EPYC).", "Our DFT code, HSE06 single point with band energies (7 atoms, 75 k-points, bands at 2 k-points): 72 s on 16 vCPUs (AMD EPYC).", "Our DFT code, HSE06 single point (7 atoms, 75 k-points): 80 s on 16 vCPUs (AMD EPYC).", "Our DFT code, r²SCAN single point with band energies (7 atoms, 75 k-points, bands at 4 k-points): 8 s on 4 vCPUs (AMD EPYC).", "Our DFT code, r²SCAN DFPT Γ-point phonons, permittivity and Born charges with their ground state (7 atoms, 5×5×5 k-mesh, 7×7×7 k-mesh for the density and further k-points of its own for the field's response): 2.8 min on 16 vCPUs (AMD EPYC).", "pydefect, finite-size charge corrections, 46 runs: 2 to 4 s each on 4 vCPUs, summing to 1.8 min.", "Its runs, timed or not, include those on the perfect crystal, and the semilocal search for the defect's structures."]}}